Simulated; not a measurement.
{"formula": "Ca3Au2Bi", "space_group": "P-3m1", "property": "Mössbauer parameters", "of": {"nucleus": "197Au"}, "method": {"name": "r²SCAN", "program": "dft", "known_error": "Those of linear gold(I) were 11 to 38% too small, and those of square-planar gold(III) up to 1.9 mm/s off, most of all where the measured one is near zero."}, "notes": ["Spin–orbit coupling is left out, which can move the gradients at and beside Au and Bi. In our tests it moved some heavy elements' by next to nothing, and Bi's in Bi₂Se₃ by over half.", "The line was fitted to shifts from −1.47 to +2.45 mm/s, so one outside that range may be further off."], "structure": {"cell": {"a": 5.167, "c": 13.652}, "sites": [["Ca", "2c", 0, 0, 0.2371], ["Ca", "2d", "1/3", "2/3", 0.0785], ["Ca", "2d", "1/3", "2/3", 0.579], ["Au", "1a", 0, 0, 0], ["Au", "1b", 0, 0, 0.5], ["Au", "2d", "1/3", "2/3", 0.8617], ["Bi", "2d", "1/3", "2/3", 0.3295]], "relaxed_in": "r²SCAN", "starting_structure": "a calculated one from the Alexandria database"}, "values": {"sites": {"Au1": {"isomer_shift_mm_per_s": null, "quadrupole_splitting_mm_per_s": -1.77, "Vzz_1e21_V_per_m2": -16.7, "asymmetry": 0, "Vzz_axis": "along c (towards a neighbouring Ca)"}, "Au2": {"isomer_shift_mm_per_s": null, "quadrupole_splitting_mm_per_s": -0.54, "Vzz_1e21_V_per_m2": -5.06, "asymmetry": 0, "Vzz_axis": "along c"}, "Au3": {"isomer_shift_mm_per_s": null, "quadrupole_splitting_mm_per_s": 0.63, "Vzz_1e21_V_per_m2": 5.92, "asymmetry": 0, "Vzz_axis": "along c (towards a neighbouring Ca)"}}}, "ground_state": {"method": "r²SCAN", "program": "dft", "energy_above_hull_meV_per_atom": 57, "magnetic_order": "none"}, "notes_on_the_results": {"notes": ["The parameters are for atoms at rest. Velocities are for the γ ray of 77.3 keV. The splitting has the sign of eQVzz, for the ground level's tabulated quadrupole moment Q of +547 mb (Stone, IAEA, INDC(NDS)-0833, 2021). A site's number counts its element's sites in the structure's order.", "At Au1 the isomer shift comes out as +5.86 mm/s.", "At Au2 the isomer shift comes out as +7.33 mm/s.", "At Au3 the isomer shift comes out as +6.92 mm/s.", "By Löwdin's projections in the DFT code, Au1's d orbitals hold 9.73 electrons, and dxy + dx²−y² − (dxz + dyz)/2 − dz² is +0.01, with z along the axis of Vzz; Au2's d orbitals hold 9.76 electrons, and dxy + dx²−y² − (dxz + dyz)/2 − dz² is −0.02, with z along the axis of Vzz; Au3's d orbitals hold 9.74 electrons, and dxy + dx²−y² − (dxz + dyz)/2 − dz² is −0.01, with z along the axis of Vzz. These counts move charge from anions to cations, so they compare only between sites with like neighbours, and to about 0.03 electron. A positive imbalance makes Vzz more positive, but uneven p orbitals, which aren't counted, often outweigh it.", "The isomer shift is against a source in Pt, from the density at the nucleus by a straight line that is fitted to the measured shifts of 12 sites. It misses those by nearly a fifth of their range, so the shift isn't given as a value.", "The remaining notes are on the crystal's structure and ground state.", "Spin–orbit coupling takes the ground state's density of states at the Fermi level from 0.27 to 0.33 per eV per atom."]}, "run_times": {"this_property": ["r²SCAN single point with electric field gradients (12 atoms, 576 k-points): 1.9 min on 4 vCPUs (Intel Xeon).", "r²SCAN single point with electric field gradients on a coarser k-mesh as a check (12 atoms, 400 k-points): 42 s on 4 vCPUs (Intel Xeon).", "r²SCAN single point (12 atoms, 400 k-points): 15 s on 16 vCPUs (AMD EPYC).", "Together these used 14 vCPU-minutes."]}}